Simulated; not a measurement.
{"formula": "Pd14AuIn", "space_group": "Amm2", "property": "Mössbauer parameters", "of": {"nucleus": "197Au"}, "method": {"name": "r²SCAN", "program": "dft", "known_error": "Those of linear gold(I) were 11 to 38% too small, and those of square-planar gold(III) up to 1.9 mm/s off, most of all where the measured one is near zero. These runs use the DFT code's usual PAW data, as the ground state did."}, "notes": ["The hyperfine field rests on the calculated magnetic order, leaves out its orbital and dipolar parts, which can be as large, and isn't given as a value. It has hardly been tested at this nucleus, and may be several times off.", "Spin–orbit coupling is left out, which can move the gradients at and beside Au and In. In our tests it moved some heavy elements' by next to nothing, and Bi's in Bi₂Se₃ by over half.", "The gradients are those of the magnetic state, whose order, uneven filling of the orbitals or slight distortion can give a site a gradient or an asymmetry that the structure's symmetry forbids."], "caution": "The crystal's structure or ground state is in some doubt; see the notes after the results.", "values": {"sites": {"Au": {"isomer_shift_mm_per_s": null, "quadrupole_splitting_mm_per_s": 1.13, "Vzz_1e21_V_per_m2": 10.5, "asymmetry": 0.31, "Vzz_axis": "along b (towards a neighbouring In)", "contact_hyperfine_field_T": null}}}, "structure": {"cell": {"a": 9.151, "b": 5.598, "c": 9.608}, "sites": [["Pd", "2a", 0, 0, 0.0003], ["Pd", "2a", 0, 0, 0.5], ["Pd", "4c", 0.2473, 0, 0.167], ["Pd", "4c", 0.2485, 0, 0.6674], ["Pd", "4d", 0, 0.25, 0.2499], ["Pd", "4e", 0.5, 0.2491, 0.0852], ["Pd", "8f", 0.2475, 0.2493, 0.918], ["Au", "2b", 0.5, 0, 0.335], ["In", "2b", 0.5, 0, 0.8351]], "relaxed_in": "r²SCAN", "starting_structure": "a calculated one from the Alexandria database"}, "ground_state": {"method": "r²SCAN", "program": "dft", "energy_above_hull_meV_per_atom": 34, "magnetic_order": "ferromagnetic", "kind_of_order_is_decided_in_this_method": false}, "notes_on_the_results": {"notes": ["The parameters are for atoms at rest. Velocities are for the γ ray of 77.3 keV. The splitting has the sign of eQVzz, for the ground level's tabulated quadrupole moment Q of +547 mb (Stone, IAEA, INDC(NDS)-0833, 2021).", "At Au the isomer shift comes out as +1.16 mm/s.", "At Au the calculation gives a contact hyperfine field of −9.7 T, counted as positive along the crystal's net spin moment.", "By Löwdin's projections in the DFT code, Au's d orbitals hold 9.69 electrons, and dxy + dx²−y² − (dxz + dyz)/2 − dz² is +0.04, with z along the axis of Vzz. These counts move charge from anions to cations, so they compare only between sites with like neighbours, and to about 0.03 electron. A positive imbalance makes Vzz more positive, but uneven p orbitals, which aren't counted, often outweigh it.", "The isomer shift is against a source in Pt, from the density at the nucleus by a straight line that is fitted to the measured shifts of 12 sites. It misses those by nearly a fifth of their range, so the shift isn't given as a value.", "The remaining notes are on the crystal's structure and ground state.", "The magnetic order is undecided, since the lowest states are too close to rank with confidence. DFT often gives a metal weak moments that the real one lacks, so this one's may not be real."]}, "run_times": {"this_property": ["r²SCAN single point with electric field gradients (16 atoms, 864 k-points, spin-polarised): 3.2 min on 16 vCPUs (Intel Xeon).", "r²SCAN single point with electric field gradients on a coarser k-mesh as a check (16 atoms, 360 k-points, spin-polarised): 2.3 min on 16 vCPUs (Intel Xeon).", "r²SCAN single point (16 atoms, 960 k-points, spin-polarised): 9.0 min on 16 vCPUs (Intel Xeon).", "Together these used 3.9 vCPU-hours."]}}